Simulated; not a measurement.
{"formula": "Ba2RhPd3Ge4", "space_group": "P-4m2", "property": "electric field gradients and quadrupole couplings", "method": {"name": "r²SCAN", "program": "our DFT code", "known_error": "In our tests on 74 crystals, 83 quadrupole couplings of various elements lay typically 10% from the measured ones, and within 25% four times in five, though small ones can be far off."}, "notes": ["The gradients are for atoms at rest. Vzz is the tensor's principal value of largest size. A coupling is the size of eQVzz/h, for the isotope's tabulated quadrupole moment Q (Stone, IAEA, INDC(NDS)-0833, 2021). A site's number counts its element's sites in the structure's order."], "caution": "Some of these results are doubtful; see the notes after them.", "structure": {"cell": {"a": 4.431, "c": 10.678}, "sites": [["Ba", "2g", 0, 0.5, 0.2539], ["Rh", "1a", 0, 0, 0], ["Pd", "1b", 0.5, 0.5, 0], ["Pd", "2g", 0, 0.5, 0.6218], ["Ge", "1c", 0.5, 0.5, 0.5], ["Ge", "1d", 0, 0, 0.5], ["Ge", "2g", 0, 0.5, 0.8873]], "relaxed_in": "r²SCAN", "starting_structure": "a calculated one from the Alexandria database"}, "values": {"sites": {"Ba": {"Vzz_1e21_V_per_m2": -1.93, "asymmetry": 0.04, "Vzz_axis": "along c", "isotope": "137Ba", "quadrupole_coupling_size_MHz": 11.0, "highest_NQR_line_MHz": 5.51}, "Rh": {"Vzz_1e21_V_per_m2": null}, "Pd1": {"Vzz_1e21_V_per_m2": 6.29, "asymmetry": 0.0, "isotope": "105Pd", "quadrupole_coupling_size_MHz": 100, "highest_NQR_line_MHz": 30.1}, "Pd2": {"Vzz_1e21_V_per_m2": -1.79, "asymmetry": 0.18, "isotope": "105Pd", "quadrupole_coupling_size_MHz": 28.5, "highest_NQR_line_MHz": 8.5}, "Ge1": {"Vzz_1e21_V_per_m2": -11.4, "asymmetry": 0.0, "isotope": "73Ge", "quadrupole_coupling_size_MHz": 54.1, "highest_NQR_line_MHz": 9.02}, "Ge2": {"Vzz_1e21_V_per_m2": -11.3, "asymmetry": 0.0, "isotope": "73Ge", "quadrupole_coupling_size_MHz": 53.6, "highest_NQR_line_MHz": 8.93}, "Ge3": {"Vzz_1e21_V_per_m2": 2.19, "asymmetry": 0.54, "isotope": "73Ge", "quadrupole_coupling_size_MHz": 10.4, "highest_NQR_line_MHz": 1.68}}}, "ground_state": {"method": "r²SCAN", "program": "our DFT code", "energy_above_hull_meV_per_atom": 72, "magnetic_order": "none"}, "notes_on_the_results": {"notes": ["In 10²¹ V/m², Vzz comes out as −0.05 (asymmetry 0.00) at Rh. That isn't given as a value, since it changes much with the k-points.", "The gradient at Pd1 and Pd2 is what is left of large parts that cancel. In our repeats of gradients over 0.3 × 10²¹ V/m² that passed our other checks, our DFT code's and VASP's sizes differed by over a quarter at 3 of 36 sites of Pd and 12 of 55 of Pt.", "At Pd1, Pd2, Ge1, Ge2 and Ge3, a coarser mesh of k-points may change the gradient by up to a quarter, or by 0.04 × 10²¹ V/m² where it is small."]}, "run_times": {"this_property": ["Our DFT code, r²SCAN single point with electric field gradients (10 atoms, 1,960 k-points): 49 s on 16 vCPUs (Intel Xeon).", "Our DFT code, r²SCAN single point with electric field gradients (10 atoms, 864 k-points): 70 s on 4 vCPUs (Intel Xeon).", "Together these used 18 vCPU-minutes."]}}